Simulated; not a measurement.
{"formula": "Rb2SrPuBr8", "space_group": "P-1", "property": "electric field gradients and quadrupole couplings", "method": {"name": "r²SCAN+U (U = 1 eV on Pu)", "program": "dft", "known_error": "In our tests on 74 crystals, none a known magnet or with a U, 83 quadrupole couplings lay typically 10% from the measured ones, but small ones can be far off, and in four salts with nearly degenerate d orbitals Fe's Mössbauer splittings were mostly 1.6 to 3 times too large."}, "notes": ["The gradients are for atoms at rest. Vzz is the tensor's principal value of largest size. A coupling is the size of eQVzz/h, for the isotope's tabulated quadrupole moment Q (Stone, IAEA, INDC(NDS)-0833, 2021). A site's number counts its element's sites in the structure's order.", "Spin–orbit coupling is left out, which can move the gradients at and beside Pu. In our tests it moved some heavy elements' by next to nothing, and Bi's in Bi₂Se₃ by over half.", "The gradients are those of the magnetic state, whose order, uneven filling of the orbitals or slight distortion can give a site a gradient or an asymmetry that the structure's symmetry forbids. Where it makes a site's atoms differ, the largest is given. An NQR line leaves out the hyperfine field of that order, which would split it.", "The remaining notes are on the crystal's structure and ground state.", "r²SCAN+U can choose the wrong magnetic order, or give one to a crystal that really has none."], "caution": "Some of these results are doubtful; see the notes after them.", "values": {"sites": {"Rb": {"Vzz_1e21_V_per_m2": 1.98, "asymmetry": 0.75, "isotope": "87Rb", "quadrupole_coupling_size_MHz": 6.38, "highest_NQR_line_MHz": 3.48}, "Sr": {"Vzz_1e21_V_per_m2": -8.19, "asymmetry": 0.76, "isotope": "87Sr", "quadrupole_coupling_size_MHz": 60.4, "highest_NQR_line_MHz": 9.58}, "Pu": {"Vzz_1e21_V_per_m2": null}, "Br1": {"Vzz_1e21_V_per_m2": 12.2, "asymmetry": 0.61, "Vzz_axis": "towards a neighbouring Pu", "isotope": "79Br", "quadrupole_coupling_size_MHz": 90.8, "highest_NQR_line_MHz": 48.1}, "Br2": {"Vzz_1e21_V_per_m2": -4.17, "asymmetry": 0.7, "Vzz_axis": "at 86° to its shortest bond (to Sr)", "isotope": "79Br", "quadrupole_coupling_size_MHz": 31.1, "highest_NQR_line_MHz": 16.8}, "Br3": {"Vzz_1e21_V_per_m2": 12.2, "asymmetry": 0.03, "Vzz_axis": "towards a neighbouring Pu", "isotope": "79Br", "quadrupole_coupling_size_MHz": 91.1, "highest_NQR_line_MHz": 45.6}, "Br4": {"Vzz_1e21_V_per_m2": 11.6, "asymmetry": 0.54, "Vzz_axis": "towards a neighbouring Pu", "isotope": "79Br", "quadrupole_coupling_size_MHz": 86.9, "highest_NQR_line_MHz": 45.5}}}, "structure": {"cell": {"a": 6.488, "b": 8.67, "c": 9.235, "alpha": 79.65, "beta": 69.85, "gamma": 75.48}, "sites": [["Rb", "2i", 0.3592, 0.4626, 0.7822], ["Sr", "1a", 0, 0, 0], ["Pu", "1f", 0.5, 0, 0.5], ["Br", "2i", 0.1172, 0.8787, 0.669], ["Br", "2i", 0.1557, 0.6587, 0.0998], ["Br", "2i", 0.2675, 0.3083, 0.4728], ["Br", "2i", 0.4945, 0.0422, 0.7968]], "relaxed_in": "r²SCAN+U (U = 1 eV on Pu)", "starting_structure": "a calculated one from the Alexandria database"}, "ground_state": {"method": "r²SCAN+U", "program": "dft", "energy_above_hull_meV_per_atom": 56, "magnetic_order": "ferromagnetic", "kind_of_order_is_decided_in_this_method": false}, "notes_on_the_results": {"notes": ["In 10²¹ V/m², Vzz comes out as −29.0 (asymmetry 0.84) at Pu. That isn't given as a value, since the f shell may be partly filled, and this calculation can't be relied on for which of its orbitals are filled.", "By Löwdin's projections, Br1's p orbital along the axis of Vzz holds 1.70 electrons, and the two across it 1.82 each on average; Br3's p orbital along the axis of Vzz holds 1.70 electrons, and the two across it 1.83 each on average; Br4's p orbital along the axis of Vzz holds 1.71 electrons, and the two across it 1.83 each on average. These counts move charge from anions to cations, so they compare only between sites with like neighbours, and to about 0.03 electron. In our tests an imbalance of under 0.2 electron followed the gradient poorly.", "Where the asymmetry is near 1, Vzz's sign and axis say little.", "The remaining notes are on the crystal's structure and ground state.", "The crystal's relaxation moved far from the starting structure.", "The crystal's relaxation began in space group P2/m with 12 atoms in the primitive cell, and didn't keep that symmetry.", "The ground state's moments on plutonium are the spins alone, without the orbital moments that spin–orbit coupling brings. The real moments on plutonium, and their order, may be quite different, or they may vanish.", "The magnetic order is undecided, since the lowest states are too close to rank with confidence.", "The electrons with a U may settle in several states, and this is the lowest that a search found in this cell. An order of f orbitals can distort a crystal far more here than it really does."]}, "run_times": {"this_property": ["r²SCAN+U single point with electric field gradients (12 atoms, 96 k-points, spin-polarised): 72 s on 16 vCPUs (Intel Xeon).", "r²SCAN+U single point (12 atoms, 96 k-points, spin-polarised): 69 s on 16 vCPUs (Intel Xeon).", "Together these used 38 vCPU-minutes."]}}